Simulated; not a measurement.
{"formula": "MgCr6Ge6", "space_group": "Amm2", "property": "relaxed structure and formation energy", "method": {"name": "r²SCAN", "program": "dft", "known_error": "On magnetic metals in our tests, it missed measured formation enthalpies by 0.08 eV per atom and volumes by 2% on average. Its competing phases and elements may have used any of our builds. Put on one zero, their energies agreed within 0.13 meV per atom in nine of ten, but about one magnetic run in fifty ended in another state."}, "notes": ["A learned potential took the relaxation's first steps, and DFT finished it. No distortion of lower symmetry was looked for, except any that an order of spins or orbitals brings, so the crystal may be unstable against one.", "The hull is built from a list of measured and predicted phases of these elements, in the same method. Most of those were relaxed by a learned potential and then loosely by DFT, which in a few left the potential's cell as it was.", "In our tests the cohesive energies of 22 transition metals missed by 0.4 eV per atom on average, and a compound carries its elements' errors in proportion.", "The states at the Fermi level are averaged over about 0.1 eV.", "A label such as Cr1 counts that element's sites, in the structure's order.", "The formation energy is relative to hcp Mg, antiferromagnetic bcc Cr and diamond Ge.", "r²SCAN puts the magnetic metals Cr, Fe and Co too low in energy beside many of their compounds, so one that has been made can seem unstable, most of all where that element is among its competing phases. In our tests, the formation energies of CoSb, Co₂P, Zr₂Co, HfCo₂, FeGe, FeSi and Cr₃Si lay about 0.1 to 0.2 eV per atom above measured ones, but those of Pt's alloys with Cr or Fe (CrPt₃, FePt, FePt₃ and Fe₃Pt) lay about as far below.", "r²SCAN can give a metal moments that are too large, or that the real one lacks, and can choose the wrong order.", "r²SCAN's large moments on Cr made several metals' volumes over 5% too large in our tests."], "caution": "Some of these results are doubtful; see the notes after them.", "values": {"formation_energy_eV_per_atom": -0.037, "energy_above_hull_meV_per_atom": 13, "cohesive_energy_eV_per_atom": 3.57, "band_gap_eV": 0.0, "states_at_fermi_level_per_eV_per_atom": 0.25, "unenhanced_sommerfeld_coefficient_mJ_per_K2_per_mol_of_atoms": 0.6, "density_g_per_cm3": 6.39, "volume_Å3_per_atom": 15.43, "magnetic_order": "antiferromagnetic", "kind_of_order_is_decided_in_this_method": true, "net_moment_μB_per_formula_unit": 0.0, "dimensions_of_bonding": 3, "is_polar": true, "nearest_neighbours_Å": {"Cr–Cr": 2.54, "Cr–Ge": 2.55, "Ge–Ge": 2.66, "Mg–Ge": 2.78}, "neighbours": {"Mg": "8 Ge at 2.78 to 3.14 Å and 12 Cr at 3.21 to 3.44 Å", "Cr1": "4 Cr (2 at 2.54 and 2 at 2.82 Å), 6 Ge at 2.57 to 2.71 Å and 1 Mg at 3.21 Å", "Cr2": "4 Cr (1 at 2.54, 2 at 2.61 and 1 at 2.82 Å), 6 Ge at 2.55 to 2.80 Å and 2 Mg at 3.34 and 3.42 Å [distorted icosahedron]", "Ge1": "1 Ge at 2.66 Å, 6 Cr at 2.70 to 2.80 Å and 1 Mg at 2.78 Å", "Ge2": "6 Cr (2 at 2.55 and 4 at 2.58 Å), 3 Mg (1 at 3.01, 1 at 3.05 and 1 at 3.14 Å) and 3 Ge (2 at 3.06 and 1 at 3.08 Å)", "Ge3": "6 Cr (2 at 2.55, 2 at 2.56 and 2 at 2.57 Å) and 5 Ge (2 at 3.06, 1 at 3.09 and 2 at 3.16 Å)"}, "lowest_mixture_of_other_formulas": [{"formula": "Cr5Ge3", "space_group": "I4/mcm", "share_of_atoms": 0.739, "formation_energy_eV_per_atom": -0.012, "structure_is_from": "the Materials Project"}, {"formula": "Ge", "share_of_atoms": 0.146}, {"formula": "Mg2Ge", "space_group": "Fm-3m", "share_of_atoms": 0.115, "formation_energy_eV_per_atom": -0.351, "structure_is_from": "the Materials Project"}], "energy_above_that_mixture_meV_per_atom": 13}, "structure": {"cell": {"a": 8.219, "b": 9.368, "c": 5.211}, "sites": [["Mg", "2a", 0, 0, 0], ["Cr", "4c", 0.2505, 0, 0.4716], ["Cr", "8f", 0.2505, 0.243, 0.2538], ["Ge", "4c", 0.338, 0, 0.973], ["Ge", "4d", 0, 0.1643, 0.5048], ["Ge", "4e", 0.5, 0.1648, 0.5098]], "relaxed_in": "r²SCAN", "before_relaxation": {"source": "a guess, made by putting other elements into another crystal's structure, and relaxing or resizing it with learned potentials", "space_group": "P6/mmm", "cell": {"a": 5.057, "c": 8.257}, "sites": [["Mg", "1a", 0, 0, 0], ["Cr", "6i", 0.5, 0, 0.2496], ["Ge", "2c", "1/3", "2/3", 0], ["Ge", "2d", "1/3", "2/3", 0.5], ["Ge", "2e", 0, 0, 0.3406]]}}, "notes_on_the_results": {"notes": ["The crystal's relaxation began in space group P6/mmm with 13 atoms in the primitive cell, and didn't keep that symmetry.", "No other structure of this formula was found to lie lower.", "A non-collinear magnetic order, of which none was calculated, is likely to be lower."]}, "run_times": {"relaxation_and_ground_state": ["The learned potential PET-OMat, first guess at the structure, which DFT may not use (13 atoms): 13 s on 4 vCPUs (AMD EPYC).", "r²SCAN single point, 14 runs (13 atoms): from 7 s (320 k-points, light settings) to 48 s (384 k-points, spin-polarised, light settings) on 4 vCPUs, summing to 5.3 min.", "r²SCAN single point, 27 runs: from 8 s (13 atoms, 320 k-points, spin-polarised, light settings) to 98 s (26 atoms, 224 k-points, spin-polarised) on 16 vCPUs, summing to 14 min.", "r²SCAN relaxation, 9 runs: from 6 s (13 atoms, 320 k-points, 4 steps) to 2.0 min (26 atoms, 120 k-points, spin-polarised, 8 steps) on 16 vCPUs, summing to 4.7 min.", "r²SCAN single point with band energies (26 atoms, 224 k-points, bands at 135 k-points, spin-polarised): 4.8 min on 16 vCPUs (Intel Xeon).", "Together these used 6.6 vCPU-hours."]}}